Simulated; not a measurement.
{"material": "amorphous Ge₁₅Sb₇As₅Se₇₃", "family": "selector and phase-change alloys", "design": {"base": "Se", "second": "As", "second_percent": 5, "third": "Ge", "third_percent": 15, "fourth": "Sb", "fourth_percent": 7}, "nominal_atomic_percent": {"As": 5.0, "Ge": 15.0, "Sb": 7.0, "Se": 73.0}, "method": "One cell of this glass, which learned potentials quenched from the melt and DFT then relaxed. One cell's values scatter about the glass's. The melts were cooled under a load, which was chosen to bring six trial glasses near their measured densities. So fast a quench leaves more disorder than a real glass has, and the composition may really crystallise or unmix. VASP then calculated the cells in r²SCAN+rVV10 at one k-point, without spin. A cell counts as relaxed if no force is over 0.15 eV/Å. A learned potential proposes how the ions follow a strain or a field, and directions in which it slides are pinned. That can leave one cell's modulus a fifth too high. The moduli are Voigt's averages, an upper bound. Neighbours are counted within 0.4 Å of the sum of their covalent radii but not across four-membered rings, and their means are over the atoms. The mean bond length averages each kind of bond's median. The formation energy is from the elements' crystals and molecules, whose runs had their own cutoff and k-meshes, with no correction. The electrons' responses are plain r²SCAN's. The spectrum is of independent electrons on a finer mesh, with the empty bands raised by HSE06's shift. Tauc's line is fitted where α is 100,000 to 400,000 per cm. The index is at 1550 nm, from that spectrum alone. The index leaves out the defects' absorption, below the Tauc gap or under 0.25 eV in r²SCAN. A nearly gapless cell's index can be a fifth from the others'.", "check_against_measurements": {"summary": "Against measurements on chalcogenide films and glasses, this method's mean error, and its root-mean-square error in a change, were: density 3% low and 4% (32 cases, and 1 with no value); Young's modulus 14% low and 20% (32 cases); index 7% high and 11% (18 cases); dielectric constant κ 4% high and 24% (8 cases, and 2 with no value); Tauc gap 22% low and 29% (27 cases). Over amorphous materials of all sorts, they were 1% high and 2% for 50 bond lengths, and 1% high and 13% for 53 coordination numbers. Between like materials the Tauc gap did no better than predicting no change. There were too few cases to judge dielectric constant κ. No formation energy or thermal conductivity was compared.", "properties": {"density": {"bar": "met", "least_change_taken_as_resolved": "10%"}, "Young's modulus": {"bar": "missed, with an error in a change of 20%, against a bar of 13% and 44% for predicting no change", "least_change_taken_as_resolved": "22%"}, "refractive index": {"bar": "missed, with an error in a change of 11%, against a bar of 3.5% and 22% for predicting no change", "least_change_taken_as_resolved": "13%"}, "mean bond length": {"bar": "missed, with an error in a change of 2.7% among films, against a bar of 2% and 22% for predicting no change", "least_change_taken_as_resolved": "4%"}, "mean coordination number": {"bar": "missed, with an error in a change of 13% (15% among films), against a bar of 10% and 69% for predicting no change", "least_change_taken_as_resolved": "17%"}}, "failed": {"Tauc gap, between like materials": "an error in a change of 29%, against a bar of 9% and 24% for predicting no change"}}, "atoms_in_the_cell": {"As": 5, "Ge": 15, "Sb": 7, "Se": 73}, "density_g_per_cm3": 4.492, "youngs_modulus_gpa": 17.54, "mean_coordination": 2.46, "mean_bond_length_angstrom": 2.436, "formation_energy_ev_per_atom": -0.114, "static_dielectric_constant": 11.512, "refractive_index": 2.744, "tauc_gap_ev": 1.665, "bulk_modulus_gpa": 15.295, "shear_modulus_gpa": 6.7, "electronic_dielectric_constant": 7.324, "hse06_gap_between_levels_at_gamma_ev": 1.703, "failures": [], "structure_from_the_learned_potential": {"cubic_cell_side_angstrom": 14.423, "positions_angstrom": {"As": [[14.206, 3.972, 13.115], [14.026, 11.978, 9.029], [14.261, 7.279, 13.744], [4.03, 5.45, 10.902], [7.017, 4.159, 9.966]], "Ge": [[13.58, 4.516, 3.735], [0.045, 10.195, 0.785], [13.639, 1.668, 5.554], [13.19, 8.325, 3.777], [11.151, 9.784, 9.502], [11.818, 8.065, 6.995], [8.306, 8.819, 0.783], [9.672, 1.963, 9.181], [9.664, 8.215, 4.242], [3.552, 13.096, 1.108], [3.138, 12.607, 4.076], [4.888, 13.331, 9.759], [7.043, 12.087, 14.228], [4.428, 6.736, 7.698], [3.851, 5.347, 0.503]], "Sb": [[13.603, 0.154, 12.39], [11.948, 0.409, 2.534], [3.512, 5.722, 4.334], [7.341, 10.524, 8.495], [6.678, 3.902, 5.595], [3.081, 11.021, 7.388], [6.013, 2.772, 1.814]], "Se": [[11.929, 3.165, 4.824], [8.02, 13.272, 12.374], [13.258, 2.597, 11.411], [2.337, 13.019, 13.467], [5.791, 13.867, 0.861], [1.971, 9.688, 13.844], [5.266, 9.684, 9.78], [9.434, 4.124, 13.071], [5.97, 6.494, 3.521], [4.268, 4.459, 7.06], [4.77, 2.873, 4.064], [9.062, 1.378, 6.94], [11.912, 14.174, 7.89], [0.604, 9.597, 3.017], [8.986, 10.026, 10.628], [5.96, 8.748, 0.918], [10.098, 14.223, 4.232], [5.676, 10.257, 13.509], [1.386, 2.663, 5.31], [2.84, 7.012, 9.486], [1.237, 10.172, 9.013], [10.803, 4.028, 9.302], [7.114, 13.076, 8.935], [12.885, 5.871, 12.382], [8.309, 11.397, 5.11], [10.386, 6.581, 5.816], [0.217, 3.045, 2.158], [8.277, 7.698, 11.459], [7.398, 5.054, 12.276], [4.68, 0.724, 11.253], [7.792, 1.986, 10.564], [1.438, 11.926, 5.559], [8.789, 11.148, 1.177], [3.496, 11.038, 2.278], [0.703, 13.593, 10.485], [11.934, 7.538, 9.299], [0.814, 8.704, 12.058], [3.796, 3.028, 0.258], [12.619, 8.935, 0.016], [12.711, 6.343, 2.512], [9.562, 7.88, 13.367], [6.747, 1.691, 6.973], [8.78, 5.097, 8.612], [3.922, 2.265, 9.585], [11.901, 12.489, 1.408], [6.752, 12.286, 3.644], [3.651, 7.981, 5.794], [1.497, 0.825, 13.442], [10.936, 0.098, 9.983], [3.425, 6.599, 12.949], [12.555, 11.187, 10.786], [0.655, 4.924, 5.565], [3.276, 13.554, 8.05], [6.585, 7.281, 8.397], [2.525, 6.62, 1.945], [7.698, 9.131, 5.197], [8.945, 2.235, 14.365], [13.98, 7.944, 5.999], [6.213, 5.447, 1.429], [2.562, 0.079, 2.724], [9.657, 0.133, 13.44], [13.533, 14.02, 4.427], [8.496, 3.154, 3.511], [8.216, 0.809, 3.295], [14.114, 12.538, 0.54], [5.154, 12.999, 5.293], [4.4, 11.485, 11.146], [2.453, 3.609, 10.758], [11.347, 9.841, 3.847], [11.104, 10.342, 7.188], [9.303, 7.15, 2.168], [12.895, 3.15, 0.555], [13.808, 1.161, 7.854]]}}, "structure_relaxed_by_dft": {"cubic_cell_side_angstrom": 14.402, "positions_angstrom": {"As": [[14.11, 4.032, 13.033], [14.067, 11.964, 8.989], [14.206, 7.275, 13.644], [3.995, 5.393, 10.949], [7.094, 4.163, 9.938]], "Ge": [[13.535, 4.555, 3.726], [0.066, 10.189, 0.795], [13.574, 1.689, 5.503], [13.146, 8.348, 3.746], [11.193, 9.747, 9.523], [11.801, 8.033, 6.988], [8.236, 8.819, 0.829], [9.713, 1.921, 9.116], [9.639, 8.219, 4.291], [3.505, 13.052, 1.033], [3.125, 12.598, 4.026], [4.918, 13.344, 9.763], [6.998, 12.058, 14.183], [4.458, 6.704, 7.713], [3.826, 5.382, 0.489]], "Sb": [[13.563, 0.127, 12.371], [11.895, 0.404, 2.465], [3.458, 5.729, 4.326], [7.404, 10.444, 8.588], [6.637, 3.91, 5.632], [3.163, 11.13, 7.35], [5.972, 2.763, 1.822]], "Se": [[11.847, 3.146, 4.712], [7.983, 13.225, 12.318], [13.149, 2.574, 11.403], [2.342, 13.014, 13.344], [5.766, 13.822, 0.875], [1.975, 9.609, 13.848], [5.296, 9.611, 9.795], [9.399, 4.054, 13.099], [5.906, 6.495, 3.526], [4.259, 4.434, 7.067], [4.725, 2.905, 4.077], [9.024, 1.35, 6.892], [11.853, 14.05, 7.777], [0.582, 9.656, 3.056], [9.08, 9.949, 10.757], [5.901, 8.76, 0.944], [10.066, 14.205, 4.185], [5.651, 10.223, 13.463], [1.336, 2.724, 5.369], [2.873, 6.982, 9.51], [1.375, 10.229, 9.026], [10.893, 3.962, 9.254], [7.101, 13.002, 8.834], [12.686, 5.902, 12.397], [8.335, 11.369, 5.053], [10.416, 6.522, 5.773], [0.264, 3.099, 2.164], [8.346, 7.614, 11.478], [7.385, 5.021, 12.302], [4.756, 0.721, 11.322], [7.86, 1.997, 10.541], [1.45, 12.029, 5.583], [8.768, 11.154, 1.137], [3.461, 11.001, 2.241], [0.698, 13.627, 10.447], [11.989, 7.507, 9.294], [0.763, 8.783, 12.014], [3.789, 3.083, 0.18], [12.599, 8.94, 0.069], [12.701, 6.371, 2.457], [9.529, 7.787, 13.467], [6.71, 1.688, 6.994], [8.901, 5.102, 8.627], [4.028, 2.306, 9.685], [11.882, 12.434, 1.374], [6.744, 12.166, 3.56], [3.733, 7.996, 5.836], [1.494, 0.826, 13.403], [10.93, 0.016, 9.901], [3.428, 6.666, 12.936], [12.594, 11.185, 10.764], [0.532, 4.978, 5.633], [3.32, 13.664, 8.053], [6.603, 7.24, 8.435], [2.485, 6.623, 1.946], [7.736, 9.112, 5.379], [8.901, 2.182, 0.02], [13.958, 7.971, 5.973], [6.187, 5.432, 1.445], [2.516, 0.067, 2.646], [9.61, 0.122, 13.423], [13.489, 14.022, 4.354], [8.441, 3.128, 3.422], [8.108, 0.763, 3.339], [14.092, 12.522, 0.466], [5.17, 13.004, 5.192], [4.432, 11.474, 11.107], [2.41, 3.565, 10.778], [11.295, 9.871, 3.859], [11.065, 10.311, 7.21], [9.251, 7.166, 2.214], [12.953, 3.062, 0.536], [13.722, 1.111, 7.785]]}}, "run_times": ["melt and quench on a learned NEP in LAMMPS, and an anneal on PET-MAD-S 1.6, 6 runs (100 atoms): 949 to 1,530 s each on 4 vCPUs (AMD EPYC).", "r²SCAN+rVV10 relaxation in VASP, 6 runs (100 atoms): 436 to 1,807 s each on 16 vCPUs (AMD EPYC, Intel Xeon).", "r²SCAN response to a field in VASP, 3 runs (100 atoms): 1,110 to 2,583 s each on 16 vCPUs (AMD EPYC, Intel Xeon).", "r²SCAN+rVV10 force constants in VASP, 3 runs (100 atoms): 479 to 1,037 s each on 16 vCPUs (AMD EPYC, Intel Xeon).", "r²SCAN+rVV10 elastic constants in VASP, 6 runs (100 atoms): 756 to 3,203 s each on 16 vCPUs (AMD EPYC, Intel Xeon).", "HSE06 levels in VASP, 4 runs (100 atoms): 178 to 248 s each on 16 vCPUs (AMD EPYC).", "r²SCAN optical spectrum in VASP, 4 runs (100 atoms): 403 to 704 s each on 16 vCPUs (AMD EPYC, Intel Xeon).", "r²SCAN response to a field in VASP, with no result: 145 s on 16 vCPUs (AMD EPYC)."]}